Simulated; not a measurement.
{"formula": "SrGa4Se7", "space_group": "Pmn2_1", "property": "band gap", "method": {"name": "HSE06, without phonons or spin–orbit coupling, but for the values that name the coupling", "program": "dft", "known_error": "In our tests on 150 semiconductors to which it gave 1 to 4 eV, HSE06 missed the measured gap by 0.3 eV on average, and was up to about 1 eV too narrow in ionic ones."}, "notes": ["HSE06's band edges were sought on its k-mesh, at points where the ground state's bands lie at or near their edges, and where its own levels pointed to a narrower gap. So a place that symmetry doesn't fix is usually taken from those bands, and is only rough.", "Coordinates of k are in the reciprocal axes of the conventional cell."], "structure": {"cell": {"a": 15.416, "b": 6.497, "c": 6.24}, "sites": [["Sr", "2a", 0, 0.1157, 0], ["Ga", "4b", 0.1211, 0.6608, 0.3009], ["Ga", "4b", 0.2507, 0.8232, 0.8141], ["Se", "2a", 0, 0.8528, 0.4351], ["Se", "4b", 0.1129, 0.6973, 0.9189], ["Se", "4b", 0.1122, 0.3107, 0.4128], ["Se", "4b", 0.2421, 0.1853, 0.9201]], "relaxed_in": "r²SCAN+rVV10", "starting_structure": "a calculated one from the Alexandria database"}, "values": {"band_gap_eV": 2.76, "gap_type": "indirect, but nearly direct", "valence_top_at": "near k = (0.33, 0, 0)", "conduction_bottom_at": "Γ", "least_direct_gap_eV": 2.77, "least_direct_gap_at": "Γ", "band_gap_with_spin_orbit_eV": 2.71}, "ground_state": {"method": "r²SCAN+rVV10", "program": "dft", "energy_above_hull_meV_per_atom": 43, "band_gap_eV": 2.29, "magnetic_order": "none"}, "notes_on_the_results": {"notes": ["At their nearest, the two edges' k-points lie 0.14 Å⁻¹ apart.", "The gap with spin–orbit coupling is HSE06's, less the 0.05 eV that the coupling takes from the gap in r²SCAN on this structure."]}, "run_times": {"this_property": ["HSE06 single point with band energies (24 atoms, 18 k-points, bands at 8 k-points): 68 s on 32 vCPUs (AMD EPYC).", "r²SCAN single point (24 atoms, 18 k-points): 30 s on 4 vCPUs (AMD EPYC).", "r²SCAN single point (24 atoms, 60 k-points): 20 s on 16 vCPUs (AMD EPYC).", "r²SCAN single point with band energies (24 atoms, 18 k-points, bands at 36 k-points): 24 s on 16 vCPUs (AMD EPYC).", "r²SCAN single point with band energies, 2 runs (24 atoms, 18 k-points): 40 s (bands at 8 k-points) and 44 s (bands at 7 k-points) on 4 vCPUs (AMD EPYC).", "r²SCAN+SOC single point with band energies (24 atoms, 18 k-points, with a search for the band edges over many further k-points): 5.0 min on 16 vCPUs (AMD EPYC).", "Together these used 2.3 vCPU-hours.", "Of these, the runs added for a study of the band edges with spin–orbit coupling (methods run: r²SCAN, r²SCAN+SOC) used 99 vCPU-minutes.", "A calculation may also rest on runs that weren't added for it."]}}